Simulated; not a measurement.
{"formula": "Li3BN2", "space_group": "P2_1/c", "property": "point defect", "of": {"defect": "interstitial H"}, "method": {"name": "DD-RSH-CAM supercell at one k-point, with the atoms held where r²SCAN left them after a search in PBEsol, and corrected for its size", "program": "VASP 6.6.1, with our DFT code for the band gap and the permittivities, and pydefect 0.10.1 for the correction", "known_error": "Hydrogen's levels were 0.13 eV from measured ones on average in eight semiconductors, though in wide gaps it came out deep where a shallow state is also seen."}, "notes": ["Charges from +1 to −1 were calculated, in a supercell of 96 atoms whose images lie 9.7 Å apart. There, at one mean-value k-point, away from Γ, VASP relaxed twelve defect structures with PBEsol, and then, with r²SCAN, the best at each charge that the defect held. A relaxation stops, often at its first step in the second functional, once it is predicted to gain under 4 meV more in the first or 8 meV in the second, and that gain is counted. One that runs out of steps may have up to 50 meV left. The size correction (after Kumagai and Oba) uses a static permittivity of 7.7 to 11.2 by axis.", "Only its likeliest places were calculated, so a lower one may have been missed. Only the nearest neighbours are listed, so longer bonds may be left out.", "The remaining notes are on the crystal's structure and ground state.", "The gap in r²SCAN is typically 20 to 30% too narrow, by our tests."], "values": {"host_band_gap_eV": 5.92, "stable_charges": [1, -1], "transition_levels": [{"charges": "+1/-1", "above_valence_band_eV": 3.54, "below_conduction_band_eV": 2.38}]}, "structure": {"cell": {"a": 5.105, "b": 7.039, "c": 6.722, "beta": 112.85}, "sites": [["Li", "4e", 0.2428, 0.2078, 0.3136], ["Li", "4e", 0.2487, 0.5126, 0.1247], ["Li", "4e", 0.2503, 0.5167, 0.5012], ["B", "4e", 0.2851, 0.6803, 0.8239], ["N", "4e", 0.0652, 0.5618, 0.7813], ["N", "4e", 0.4938, 0.2032, 0.1338]], "relaxed_in": "r²SCAN", "starting_structure": "a calculated one from the Materials Project"}, "ground_state": {"method": "r²SCAN", "program": "our DFT code", "energy_above_hull_meV_per_atom": 0, "magnetic_order": "none"}, "notes_on_the_results": {"notes": ["VASP then ran DD-RSH-CAM on three of the defect's structures and on the perfect cell, with the atoms held. Those are the states that were stable in r²SCAN or might become so, and the hybrid hasn't tested any other charge. The valence-band top is the perfect cell's highest level, moved by r²SCAN's step from its k-point to the true top, and the gap of 5.9 eV is DD-RSH-CAM's by our DFT code. DD-RSH-CAM's share of exact exchange falls from 100% at short range to 28% at long range, which is the inverse of the crystal's electronic permittivity, and is half way between at 0.4 Å.", "As the Fermi level rises through the gap, the defect's charge goes from +1 to −1. (+1/−1) lies 3.54 eV above the valence-band top and 2.38 eV below the conduction-band bottom. It takes more than one electron at once (negative U), and there the charge 0 lies 0.82 eV higher.", "Counting from the valence-band top, the study from r²SCAN's energies, in HSE06's gap of 4.7 eV, has (+1/−1) at 2.68 eV. That puts (+1/−1) 2.02 eV below HSE06's conduction-band bottom.", "At a charge of +1, it has 1 N at 1.02 Å. At a charge of −1, it has 1 B at 1.33 Å and 2 Li at 1.81 Å."]}, "run_times": {"this_property": ["Our DFT code, r²SCAN DFPT permittivity and Born charges with their ground state (24 atoms, 48 k-points, further k-points of its own for the field's response): 12 s on 16 vCPUs (AMD EPYC).", "Our DFT code, RPA@r²SCAN dielectric matrix at one q-point with its ground state (24 atoms, 4 k-points, 928 empty bands, 150 eV screening cutoff): 36 s on 16 vCPUs (Intel Xeon).", "Our DFT code, DD-RSH-CAM single point (24 atoms, 24 k-points): 17 s on 16 vCPUs (AMD EPYC).", "Our DFT code, DD-RSH-CAM's screened stand-in single point with band energies (24 atoms, 24 k-points, bands at 3 k-points): 27 s on 16 vCPUs (AMD EPYC).", "Our DFT code, r²SCAN single point (24 atoms, 48 k-points): 10 s on 4 vCPUs (Intel Xeon).", "Our DFT code, HSE06 single point with band energies (24 atoms, 24 k-points, bands at 3 k-points): 40 s on 16 vCPUs (AMD EPYC).", "Our DFT code, r²SCAN single point with band energies (24 atoms, 90 k-points, bands at 4 k-points): 18 s on 4 vCPUs (AMD EPYC).", "Our DFT code, r²SCAN DFPT Γ-point phonons, permittivity and Born charges with their ground state (24 atoms, 48 k-points, further k-points of its own for the field's response): 36 s on 16 vCPUs (AMD EPYC).", "pydefect, finite-size charge corrections, 14 runs: 2 to 3 s each on 4 vCPUs, summing to 30 s.", "Its runs, timed or not, include those on the perfect crystal, and the semilocal search for the defect's structures."]}}